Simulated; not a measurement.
{"formula": "Sc5AsS5", "space_group": "C2/m", "property": "phonon-limited electrical resistivity", "method": {"name": "Harmonic phonons and their coupling to the electrons by linear response in r²SCAN, without spin–orbit coupling, and then the Boltzmann equation, whose result our own script scales to the converged plasma energy", "program": "dft", "known_error": "In our tests it gave 0.35 to 1.6 times the measured resistivities of 37 compounds, and typically 0.85 times."}, "notes": ["The mesh of phonons stands for a supercell 12 Å wide. The electrons' smearing of 0.4 eV, with which the phonons were calculated, can hide a weak charge-density wave. For the sums over the Fermi surface, the phonons and their coupling were interpolated onto a much denser mesh.", "The resistivity that is given without an axis is the inverse of the conductivity's mean over directions, the mean free path is a mean too, and the plasma energy a root mean square.", "In our tests on 20 superconductors, λ in r²SCAN was typically 1.5 times the value inferred from experiment."], "caution": "Some of these results are doubtful; see the notes after them.", "structure": {"cell": {"a": 11.731, "b": 5.251, "c": 7.414, "beta": 108.35}, "sites": [["Sc", "2a", 0, 0, 0], ["Sc", "4i", 0.3338, 0, 0.66], ["Sc", "4i", 0.338, 0, 0.1771], ["As", "2b", 0, 0.5, 0], ["S", "2d", 0, 0.5, 0.5], ["S", "4i", 0.1684, 0, 0.3327], ["S", "4i", 0.1716, 0, 0.8402]], "relaxed_in": "r²SCAN", "starting_structure": "a guess, made by putting other elements into a known structure and scaling its cell"}, "values": {"resistivity_300K_microohm_cm": 26, "principal_resistivity_300K_microohm_cm": [22, 24, 32], "directions_of_principal_resistivity": ["along b", "at 42° to c", "at 24° to a"], "resistivity_rise_300K_percent_per_K": 0.39, "resistivity_77K_microohm_cm": 2.5, "resistivity_of_8nm_wire_along_best_of_three_axes_300K_microohm_cm": 36, "current_weighted_mean_free_path_300K_nm": 8.7, "drude_lifetime_300K_fs": 14, "electronic_thermal_conductivity_by_wiedemann_franz_300K_W_per_m_K": 29, "plasma_energy_eV": 3.7, "principal_plasma_energy_eV": [3.2, 3.8, 4.0], "directions_of_principal_plasma_energy": ["at 19° to a", "at 37° to c", "along b"], "root_mean_square_fermi_speed_1e6_m_per_s": 0.58, "states_of_both_spins_at_fermi_level_per_eV_per_atom": 0.31, "electron_phonon_coupling_lambda": 0.26, "transport_electron_phonon_coupling": 0.32, "phonon_energy_below_which_half_of_the_transport_coupling_lies_meV": 25, "phonon_energy_below_which_half_of_the_resistivity_at_77K_lies_meV": 22}, "ground_state": {"method": "r²SCAN", "program": "dft", "energy_above_hull_meV_per_atom": 11, "magnetic_order": "none"}, "notes_on_the_results": {"notes": ["In μΩ cm, the resistivity is 1207 times the transport coupling, λ_tr, over the square of the plasma energy in eV, times 0.91 for how fully 300 K excites the phonons, and times 0.99 for the rest: the current favours the states that scatter least, and the bands change within kT of the Fermi level. The rise with temperature and the value at 77 K are by Ziman's formula, which at 77 K lay 10 to 80% above the full Boltzmann equation in our tests.", "The wire is a square one along b, the best of three directions at right angles, whose walls scatter every electron diffusely. Wires in other directions may differ: in our two tests on cubic metals, they gave up to 7% more in NiAl, and about twice as much in ReO₃.", "The mean free path isn't scaled to the converged plasma energy, and its convergence with the mesh for the Fermi surface wasn't checked. With an eighth of the points on the mesh for the Fermi surface, the resistivity comes out within 1%, and the wire's differs by under 1%. The full mesh's density of states is within 3% of the converged one. The phonons' own mesh wasn't refined. The phonons were calculated directly at none of the wavevectors that would double the primitive cell, so an instability there could be missed."]}, "run_times": {"this_property": ["r²SCAN single point (11 atoms, 36 k-points): 8 s on 4 vCPUs (Intel Xeon).", "r²SCAN single point (11 atoms, 450 k-points): 12 s on 16 vCPUs (Intel Xeon).", "r²SCAN relaxation (11 atoms, 200 k-points, 2 steps): 19 s on 16 vCPUs (Intel Xeon).", "r²SCAN DFPT electron–phonon coupling with its ground state, Boltzmann resistivity and Eliashberg equations (11 atoms, 243 k-points, 9-point q-mesh, 4,608-point fine k- and q-mesh): 61 min on 60 vCPUs (Intel Xeon).", "Together these used 61 vCPU-hours."]}}